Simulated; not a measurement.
{"fragment": "C2H6", "formula": "C2H6", "face": "ScSi(010)", "about": "Part of a network of reactions for the thermal atomic layer deposition of ScSi on itself. The slab was cut from the crystal at rev-vdW-DF2's lattice (a = 3.975, b = 9.870, c = 3.658 Å), and is 7.6 Å thick, with its lowest 50% of atoms held and Sc and Si outermost. In rev-vdW-DF2 it had the lowest surface energy of 26 endings of 9 low-index faces that aren't polar, each in its smallest cell, at chemical potentials midway between those of the film's equilibria with its two neighbouring solids. In rev-vdW-DF2's tests of this slab with Cl, CO and an adatom, a finer k-mesh than the energies' moved an energy of adsorption by up to 0.01 eV (0.6%), a wider cell (where the site was the same) by 0.007 eV (0.3%), and more held layers by 0.02 eV (1.1%), where the percentages are of those energies' mean size. Its low work function can bring the program's warning of density in the vacuum, but 7.5 Å more vacuum moved the energies of HN(CH₃)₂, CH₃ and Br by at most 0.001 eV (0.1% of their binding).", "method": "Plane-wave PAW DFT. rev-vdW-DF2 made the structures and vibrations, from starts that learned potentials proposed, and r²SCAN+rVV10, optB88-vdW and RPBE are single points on those structures. optB88-vdW is close kin to rev-vdW-DF2, so their agreement shows little, and RPBE has no dispersion, so it binds large fragments too weakly. A star marks what is adsorbed. Each fragment is alone in its cell on a clean face, where a film that grows is crowded and rough. Energies are electronic, with no zero-point energy unless they say so. The slab is Sc32Si32, with its lowest 32 atoms held, in a cell of 1.16 nm² by 25 Å, with a dipole correction. Its k-mesh is 2×2 shifted for structures and 3×3 for energies, which are extrapolated from a Gaussian smearing of 0.2 eV. Each energy had a search for lower electronic states. rev-vdW-DF2's also tested for a magnet, and the other methods have spin only where it found one. Free molecules and solids were relaxed in rev-vdW-DF2 too, in cells and meshes of their own, and each method has one cutoff for them and the slab. Atoms count as bonded within 1.22 times the sum of their covalent radii plus 0.1 Å, and hollows of different stacking aren't told apart. Wavenumbers are with the slab held still, so by the reduced mass the stretch of a bond to one of its atoms is too low, by up to about half where that atom is much the lighter.", "search": "The learned potential PET-MAD relaxed 40 starts, which were made by docking it at random sites. It then tried 16 changes to the lowest. Another learned potential relaxed 96 more starts. DFT relaxed 5 of the proposed structures.", "known_errors": ["Against 9 binding energies of H, O and small molecules on Ru, Rh and Ir, derived from measurements, the mean absolute error was 0.33 eV (29% of the mean size) in rev-vdW-DF2, 0.49 (43%) in r²SCAN+rVV10, 0.33 (29%) in optB88-vdW and 0.29 (25%) in RPBE. In rev-vdW-DF2, all of them were too strong. RPBE's error is mostly that of NH₃ and two alkanes, which it binds too weakly or not at all. In rev-vdW-DF2, 7 differences between them of over 0.2 eV (0.61 on average) were 25% off, and 100% had the right sign. So rev-vdW-DF2 missed our pass mark (0.2 eV and 25%, with differences under 50% off and 85% right in sign). Trends between faces are barely tested. No measured case had a halogen, a precursor or a large ligand, or was on Mo or a compound.", "A random 75 early fragments were searched again, about three times as hard and from another seed. In rev-vdW-DF2 that found a state over 0.1 eV lower (3% of a mean formation energy) in 6 of them, by at most 0.8 eV. The larger ones among them had had about 50 to 65 starts on PET-MAD, where later ones have 112."], "adsorption_energy_eV": {"reaction": "C2H6(g) → C2H6*", "rev-vdW-DF2": -0.36, "r²SCAN+rVV10": -0.4, "optB88-vdW": -0.41, "RPBE": 0.07, "range": "0.48 eV, 155% of their mean size (0.05 eV without RPBE)", "signs": "differ, but only by RPBE's"}, "formation_energy_eV": {"reaction": "2 CH4(g) → C2H6* + H2(g)", "rev-vdW-DF2": 0.35, "r²SCAN+rVV10": 0.41, "optB88-vdW": 0.3, "RPBE": 0.9, "range": "0.60 eV, 122% of their mean size (0.11 eV without RPBE)", "signs": "agree"}, "desorption": {"about": "Whole, by detailed balance with an ideal gas, assuming that every collision sticks with no barrier, on 15 sites a nm². It may react sooner. The adsorbate's atoms vibrate harmonically on a rigid slab, with imaginary modes and those under 50 cm⁻¹ raised to that, which understates the entropy of what is loosely bound.", "°C": [200, 300, 400], "rev-vdW-DF2_zero_point_change_on_adsorbing_eV": 0.02, "free_energy_of_adsorption_at_10_Pa_eV": {"rev-vdW-DF2": [0.65, 0.84, 1.04], "r²SCAN+rVV10": [0.61, 0.81, 1.01], "optB88-vdW": [0.6, 0.8, 1.0]}, "log10_rate_constant_per_s": {"rev-vdW-DF2": [11.0, 11.6, 11.9], "r²SCAN+rVV10": [10.7, 11.3, 11.6], "optB88-vdW": [10.6, 11.2, 11.5], "range": [0.4, 0.4, 0.4]}, "unbound_at_this_structure_or_too_weakly_bound_for_a_rate_in": ["RPBE"]}, "in_rev-vdW-DF2": {"bonded": "C to 1 Sc", "bonds_to_the_slab_Å": {"C1–Sc(s)": [2.8]}, "own_bonds_Å": {"C1–H2": 1.1, "C1–H3": 1.11, "C1–H4": 1.11, "C1–C5": 1.52, "C5–H6": 1.1, "C5–H7": 1.1, "C5–H8": 1.1}, "bader_charge_e": -0.1, "bader_charges_e": {"C1": -0.03, "H2": 0.01, "H3": -0.04, "H4": -0.04, "C5": 0.04, "H6": -0.0, "H7": -0.04, "H8": -0.0}, "work_function_eV": {"clean": 2.93, "with_it": 2.69}, "d_band_centre_of_the_bonded_atoms_when_clean_eV": 1.38, "largest_move_of_a_slab_atom_Å": 0.03, "wavenumbers_cm-1": "24 38 55 83 150 161 415 776 834 985 1153 1194 1320 1359 1429 1438 1443 1511 2795 2861 2922 2982 3000 3016", "poses_and_their_eV_above_it_on_the_structures_mesh": [["C to 1 Sc", 0.0], ["no bond to the slab", 0.02]], "structure_Å": "C1 0.00 0.00 2.82; H2 -0.67 -0.47 3.56; H3 0.46 -0.84 2.25; H4 -0.66 0.63 2.19; C5 1.08 0.85 3.48; H6 1.68 0.26 4.19; H7 1.77 1.26 2.73; H8 0.64 1.70 4.03; Sc(s) -0.12 -0.16 0.03"}, "run_times": ["a search for a fragment's poses with the learned potential PET-MAD (72 atoms): 116 s on 16 vCPUs (AMD EPYC).", "relaxations with a learned potential, and not DFT (72 atoms): 15 s on one shared H100.", "rev-vdW-DF2 relaxation of a slab, 6 runs (64 to 72 atoms): 66 to 265 s each on 16 vCPUs (AMD EPYC, Intel Xeon).", "rev-vdW-DF2 single point on a slab, with a search for lower electronic states, 4 runs (64 to 72 atoms): 26 to 403 s each on 16 vCPUs (AMD EPYC, Intel Xeon).", "r²SCAN+rVV10 single point on a slab, with a search for lower electronic states, 2 runs (64 to 72 atoms): 99 to 176 s each on 16 vCPUs (AMD EPYC).", "optB88-vdW single point on a slab, with a search for lower electronic states, 2 runs (64 to 72 atoms): 34 to 46 s each on 16 vCPUs (AMD EPYC, Intel Xeon).", "RPBE single point on a slab, with a search for lower electronic states, 2 runs (64 to 72 atoms): 42 to 48 s each on 16 vCPUs (AMD EPYC, Intel Xeon).", "rev-vdW-DF2 force constants of an adsorbate by finite differences in the DFT code, 2 runs (72 atoms): 245 to 536 s each on 16 vCPUs (AMD EPYC, Intel Xeon)."]}